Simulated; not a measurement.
{"formula": "Cs2PtBr2F4", "space_group": "I4/mmm", "property": "Bader charges", "method": {"name": "r²SCAN+rVV10, with Bader's analysis of the density", "program": "our DFT code", "known_error": "In our tests on over 100 crystals, our DFT code's and VASP's mean charges of an element differed by 0.01 e in the median, and by about 0.3 e at most, in perchlorates, where our DFT code's match a calculation with all the electrons."}, "notes": ["A Bader charge is not an oxidation state: in a salt it's usually smaller, and in an alloy it also counts how the atoms share the space.", "Our own script averages the atoms' charges, and gives any maximum of the density on a bond between two like atoms of a non-metal or metalloid to those atoms.", "The values leave out spin–orbit coupling.", "The remaining notes are on the crystal's structure and ground state.", "In our tests on compounds of Rh, Ir, Pd, Pt or Au with oxygen or a halogen, the gap in r²SCAN+rVV10 was typically 30 to 50% narrower than HSE06's, which may itself be too wide.", "With spin–orbit coupling a gap in r²SCAN+rVV10 is usually too narrow, so it needn't be nearer the real one than the gap without."], "values": {"mean_charges_e": {"Cs": 0.9, "Pt": 1.53, "Br": -0.36, "F": -0.65}, "mean_basin_volumes_Å3": {"Cs": 34.7, "Pt": 13.3, "Br": 32.4, "F": 15.3}}, "structure": {"cell": {"a": 7.118, "c": 8.246}, "sites": [["Cs", "4d", 0, 0.5, 0.25], ["Pt", "2a", 0, 0, 0], ["Br", "4e", 0, 0, 0.2982], ["F", "8h", 0.1948, 0.1948, 0]], "relaxed_in": "r²SCAN+rVV10", "starting_structure": "a calculated one from the Alexandria database"}, "ground_state": {"method": "r²SCAN+rVV10", "program": "our DFT code", "energy_above_hull_meV_per_atom": 37, "magnetic_order": "none"}, "run_times": {"this_property": ["Our DFT code, r²SCAN+rVV10 single point with Bader charges (9 atoms, 192 k-points): 25 s on 4 vCPUs (Intel Xeon)."]}}